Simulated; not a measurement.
{"formula": "Nb2SnB", "space_group": "P6_3/mmc", "property": "relaxed structure and formation energy", "method": {"name": "r²SCAN", "program": "dft", "known_error": "On alloys and other crystals with few anions or none in our tests, it missed measured formation enthalpies by 0.05 eV per atom and volumes by 1.5% on average. Its competing phases and elements may have used any of our builds. Put on one zero, their energies agreed within 0.13 meV per atom in nine of ten, but about one magnetic run in fifty ended in another state."}, "notes": ["A learned potential took the relaxation's first steps, and DFT finished it. No distortion of lower symmetry was looked for, except any that an order of spins or orbitals brings, so the crystal may be unstable against one.", "The values with spin–orbit coupling rest on a further run, with no atom moved. All the others leave it out.", "The hull is built from a list of measured and predicted phases of these elements, in the same method. Most of those were relaxed by a learned potential and then loosely by DFT, which in a few left the potential's cell as it was.", "In our tests the cohesive energies of 22 transition metals missed by 0.4 eV per atom on average, and a compound carries its elements' errors in proportion.", "The states at the Fermi level are averaged over about 0.1 eV.", "Our list of phases has no other structure of this formula, so none was compared.", "r²SCAN puts grey tin, the reference for Sn, about 0.1 eV per atom too far below white tin, the metal (against the real difference in Mehl et al., arXiv:2010.07168). So a metal's formation energy can be about 0.1 eV too high for each Sn atom, as our fit to measured intermetallics also finds, with a wide scatter. That changes its energy above the hull only where elemental Sn is a competing phase."], "values": {"formation_energy_eV_per_atom": -0.481, "energy_above_hull_meV_per_atom": 29, "cohesive_energy_eV_per_atom": 6.06, "band_gap_eV": 0.0, "states_at_fermi_level_per_eV_per_atom": 0.5, "unenhanced_sommerfeld_coefficient_mJ_per_K2_per_mol_of_atoms": 1.19, "density_g_per_cm3": 7.97, "volume_Å3_per_atom": 16.42, "magnetic_order": "none", "formation_energy_with_spin_orbit_eV_per_atom": -0.482, "band_gap_with_spin_orbit_eV": 0.0, "states_at_fermi_level_with_spin_orbit_per_eV_per_atom": 0.52, "dimensions_of_bonding": 3, "is_polar": false, "nearest_neighbours_Å": {"Nb–B": 2.26, "Nb–Sn": 2.97}, "neighbours": {"Nb": "3 B at 2.26 Å, 3 Sn at 2.97 Å and 9 Nb (3 at 3.10 and 6 at 3.29 Å)", "Sn": "6 Nb at 2.97 Å and 6 Sn at 3.29 Å [anticuboctahedron]", "B": "6 Nb at 2.26 Å [BNb₆ octahedron, angles 87 to 93°]"}, "lowest_mixture_of_other_formulas": [{"formula": "NbB", "space_group": "Cmcm", "share_of_atoms": 0.5, "formation_energy_eV_per_atom": -0.851, "structure_is_from": "the Materials Project"}, {"formula": "Nb6Sn5", "space_group": "Immm", "share_of_atoms": 0.393, "formation_energy_eV_per_atom": -0.183, "structure_is_from": "the Materials Project"}, {"formula": "NbSn2", "space_group": "Fddd", "share_of_atoms": 0.107, "formation_energy_eV_per_atom": -0.114, "structure_is_from": "the Materials Project"}], "energy_above_that_mixture_meV_per_atom": 29}, "structure": {"cell": {"a": 3.286, "c": 14.043}, "sites": [["Nb", "4f", "1/3", "2/3", 0.5871], ["Sn", "2c", "1/3", "2/3", 0.25], ["B", "2a", 0, 0, 0]], "relaxed_in": "r²SCAN", "before_relaxation": {"source": "a calculated one, made by putting other elements into a structure from the Materials Project or the Crystallography Open Database and relaxing it with the learned potential PET-OMat", "space_group": "P6_3/mmc", "cell": {"a": 3.309, "c": 14.077}, "sites": [["Nb", "4f", "1/3", "2/3", 0.5867], ["Sn", "2c", "1/3", "2/3", 0.25], ["B", "2a", 0, 0, 0]]}}, "notes_on_the_results": {"notes": ["The formation energy is relative to bcc Nb, grey Sn and α-rhombohedral B.", "The relaxed crystal is itself among the listed phases, one from OQMD.", "No lower state came from starting with parallel or opposed spins."]}, "run_times": {"relaxation_and_ground_state": ["The learned potential PET-MAD, first guess at the structure, which DFT may not use (8 atoms): 9 s on 4 vCPUs (AMD EPYC).", "r²SCAN single point, 11 runs: from 5 s (8 atoms, 98 k-points, spin-polarised) to 28 s (8 atoms, 363 k-points, spin-polarised, light settings) on 4 vCPUs, summing to 2.3 min.", "r²SCAN single point (8 atoms, 900 k-points): 4 s on 16 vCPUs (AMD EPYC).", "r²SCAN relaxation (8 atoms, 363 k-points, 5 steps): 5 s on 16 vCPUs (AMD EPYC).", "r²SCAN single point with band energies (8 atoms, 432 k-points, bands at 150 k-points): 30 s on 4 vCPUs (Intel Xeon Platinum 8259CL).", "r²SCAN single point with density of states (8 atoms, 162 k-points, 1,296-point k-mesh for the density of states): 9 s on 4 vCPUs (AMD EPYC 9R45).", "r²SCAN+SOC single point with density of states (8 atoms, 162 k-points, 1,296-point k-mesh for the density of states): 15 s on 16 vCPUs (AMD EPYC).", "Together these used 19 vCPU-minutes."]}}